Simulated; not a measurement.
{"material": "P6₃/m Nb₃S₄(10-10) on Fd-3m ScNi₂(110)", "family": "joints between two conductors", "design": {"substrate": "ScNi2", "film": "Nb3S4", "fit": 1}, "method": "One abrupt interface between two stoichiometric slabs in vacuum, at 0 K, with the film strained to the substrate. Indices are on the axes of each space group's standard setting. Each crystal was relaxed beforehand in r²SCAN+rVV10 in VASP. The learned potential PET-MAD ranked its faces and endings, and with D3 chose the arrangement, and but for magnetic metals and some other magnets set the film's thinning and inner displacements and each slab's far face, which DFT holds as they are. r²SCAN+rVV10 in our DFT code (PAW, 480 eV, dipole correction) relaxed up to 6 Å on each side of the interface, and the same atoms of each slab alone, for up to three pairs of endings. The values are those of the pair with the highest work of separation less the cost of its two cuts, which is the potential's less what the bare slabs gain in DFT.", "check_against_measurements": {"summary": "The works were compared with published values for 30 pairs. The 6 pairs of solid elements, whose values rest on estimated surface energies, were 0.27 J/m² off (root mean square), but the 24 of a metal on a carbide, nitride or boride, mostly measured as liquid drops and then raised by 28% (the median by which the solid metals' calculated surface energies exceed their liquids' measured surface tensions), were 1.3 J/m² too high on average, and their differences hardly beat predicting none (1.15 against 1.26 J/m²). The work functions of 41 faces, nearly all of elements, were 0.31 eV off, and 0.11 eV too low on average. Works between other compounds, and the distance, are unchecked. About a fifth of the library was added after this comparison: most of its magnets, ordered alloys and semimetals, every crystal of over 24 atoms, and those with Pr, Nd or a noble gas.", "properties": {"work of separation": {"bar": "missed, with an error in a change of 1.18 J/m², against a bar of 0.45 and 1.44 for predicting no change", "least_change_taken_as_resolved": "1.45 J/m²"}, "contact potential": {"bar": "missed, with an error in a change of 0.41 eV, against a bar of 0.30 and 0.82 for predicting no change", "least_change_taken_as_resolved": "0.45 eV"}}}, "warnings": ["Nothing tests how far the two crystals would react in time, or whether this interface could be grown. Other faces, endings or oxygen contents can give very different values."], "substrate": {"formula": "ScNi2", "space_group": "Fd-3m", "lattice_lengths_A": [6.838, 6.838, 6.838], "face": "(110)", "cells_in_the_ending": 1, "outer_planes_before_relaxing": "Ni₂, Sc₂Ni₂ at 1.2 Å, Ni₂ at 2.4 Å", "on_the_relaxed_bare_face": "each element's outermost atom lies at a depth of 0.0 Å for Ni and 0.9 Å for Sc", "bare_work_function_eV": 4.24}, "film": {"formula": "Nb3S4", "space_group": "P6_3/m", "lattice_lengths_A": [9.586, 9.586, 3.385], "face": "(10-10)", "cells_in_the_ending": 1, "outer_planes_before_relaxing": "S, S₂ at 0.4 Å, Nb at 0.7 Å, Nb₂ at 1.8 Å", "on_the_relaxed_bare_face": "each element's outermost atom lies at a depth of 0.0 Å for S and 0.8 Å for Nb", "note": "The lattice lengths are the unstrained crystal's, and the bare levels the strained film's.", "bare_work_function_eV": 5.0}, "fit": "2 cells of Nb₃S₄(10-10) on 2 of ScNi₂(110), with [0001] along [001], in 66.1 Å² and 116 atoms; the film is strained by +1.0% and +0.9% in the plane and −0.7% along its normal", "values": {"work_of_separation_J_per_m2": 2.48, "shortest_distance_across_A": 2.06, "contact_potential_eV": 0.76}, "standard_errors": {}, "definitions": {"work_of_separation_J_per_m2": "The energy to part the interface into two relaxed slabs, with the film still strained.", "shortest_distance_across_A": "The shortest distance between an atom of the substrate and one of the film.", "contact_potential_eV": "The film's work function less the substrate's, on the bare faces that join."}, "search": ["the learned potential PET-MAD, with D3's dispersion, relaxed 64 placings of 6 pairs of endings, and has a work of separation of 2.78 J/m² for this one", "ScNi₂ ends, before relaxing and in one cell of its face, in Ni₂, Sc₂Ni₂ at 1.2 Å, Ni₂ at 2.4 Å", "Nb₃S₄ ends, before relaxing and in one cell of its face, in S, S₂ at 0.4 Å, Nb at 0.7 Å, Nb₂ at 1.8 Å"], "other_endings": ["in the same DFT with ScNi₂ ending in Sc₂Ni₂, Ni₂ at 1.2 Å, Sc₂Ni₂ at 2.4 Å and Nb₃S₄ ending in Nb, S at 0.5 Å, S at 1.4 Å, Nb at 1.9 Å, which ranks 0.13 J/m² behind: contact potential −0.06 eV and work of separation 2.37 J/m², with a bare work function of 3.70 eV for ScNi₂, a bare work function of 3.65 eV for Nb₃S₄ and S–Ni nearest across (its joined cell's furthest atom, of Sc, moved 2.90 Å; less sure, for a rearranged joined cell and the start of a reaction or of mixing)", "in the same DFT with ScNi₂ ending in Ni, Sc₂Ni₂ at 1.2 Å, Ni₂ at 2.4 Å (the cut goes through a plane of Ni₂, and leaves it partly filled, with Ni), which ranks 0.20 J/m² behind: contact potential +0.92 eV and work of separation 2.26 J/m², with a bare work function of 4.08 eV for ScNi₂ and S–Ni nearest across (its joined cell's furthest atom, of Sc, moved 0.52 Å)"], "bonding": "shortest distance across 2.06 Å (S–Ni, the film's atom first); contacts within 1.17 times their covalent radii and 0.7 Å of both atoms' shortest: S–Ni 13.6 per nm² at 2.06–2.45 Å, S–Sc 6.0 per nm² at 2.62–2.74 Å, Nb–Ni 3.0 per nm² at 2.81–3.18 Å, Nb–Sc 3.0 per nm² at 3.30–3.35 Å", "structure": {"cell_A": [[0.0, 6.838, 0.0], [-9.67, 0.0, 0.0], [0.0, 0.0, 40.32]], "symbols": "Sc Sc Ni Ni Ni Ni Sc Sc Ni Ni Ni Ni Sc Sc Ni Ni Ni Ni Sc Sc Ni Ni Ni Ni Sc Sc Ni Ni Ni Ni Sc Sc Ni Ni Ni Ni Sc Sc Ni Ni Ni Ni Sc Sc Ni Ni Ni Ni Sc Sc Ni Ni Ni Ni Sc Sc Ni Ni Ni Ni Nb S S Nb S S S Nb Nb Nb Nb S S S Nb S S Nb S S S Nb Nb Nb Nb S S S Nb S S Nb S S S Nb Nb Nb Nb S S S Nb S S Nb S S S Nb Nb Nb Nb S S S", "substrate_atoms": 60, "positions_from_the_learned_potential_A": [[-4.83, 5.26, 6.78], [-2.41, 3.29, 6.78], [-1.21, 0.85, 6.98], [-3.63, 0.86, 6.98], [-2.42, 5.86, 7.78], [-4.84, 2.69, 7.78], [-2.41, 1.69, 9.18], [-4.83, 0.02, 9.18], [-3.63, 4.27, 9.09], [-1.21, 4.28, 9.09], [-4.83, 2.58, 10.29], [-2.42, 5.97, 10.29], [-4.84, 5.13, 11.5], [-2.42, 3.42, 11.5], [-1.21, 0.85, 11.5], [-3.63, 0.85, 11.5], [-2.41, 5.99, 12.7], [-4.82, 2.58, 12.64], [-2.4, 1.73, 13.96], [-4.82, 6.83, 13.91], [-3.63, 4.29, 13.9], [-1.21, 4.27, 13.9], [-4.85, 2.58, 14.98], [-2.37, 5.93, 15.14], [-4.82, 5.25, 16.45], [-2.44, 3.33, 16.49], [-1.2, 0.85, 16.35], [-3.63, 0.85, 16.15], [-2.45, 5.93, 17.56], [-4.9, 2.63, 17.23], [-9.67, 5.26, 6.78], [-7.25, 3.29, 6.78], [-6.05, 0.85, 6.98], [-8.46, 0.86, 6.98], [-7.25, 5.86, 7.78], [-0.0, 2.69, 7.78], [-7.25, 1.69, 9.18], [-9.67, 0.02, 9.18], [-8.46, 4.27, 9.09], [-6.04, 4.28, 9.09], [-9.67, 2.58, 10.29], [-7.25, 5.97, 10.29], [0.0, 5.13, 11.5], [-7.25, 3.42, 11.5], [-6.04, 0.85, 11.5], [-8.46, 0.85, 11.5], [-7.27, 5.97, 12.66], [-0.01, 2.55, 12.71], [-7.27, 1.72, 13.91], [-0.0, 6.83, 13.94], [-8.47, 4.26, 13.89], [-6.05, 4.28, 13.85], [-0.03, 2.64, 15.18], [-7.25, 5.95, 15.02], [-9.65, 5.25, 16.47], [-7.26, 3.33, 16.46], [-6.04, 0.85, 16.16], [-8.44, 0.87, 16.17], [-7.17, 5.92, 17.3], [-9.63, 2.58, 17.63], [-3.52, 4.26, 33.54], [-5.85, 4.26, 33.32], [-2.29, 5.97, 32.28], [-4.78, 5.97, 31.85], [-6.97, 5.97, 30.41], [-4.1, 4.26, 30.0], [-0.37, 4.26, 29.9], [-2.14, 5.97, 29.68], [-7.66, 4.26, 28.77], [-5.39, 5.97, 28.5], [-1.24, 4.26, 27.58], [-3.0, 5.98, 27.36], [-8.95, 5.96, 27.27], [-6.07, 4.27, 26.88], [-8.28, 4.26, 25.44], [-1.05, 4.25, 24.97], [-7.18, 5.95, 24.05], [-9.62, 5.95, 23.58], [-2.15, 5.97, 22.16], [-8.91, 4.23, 21.77], [-5.2, 4.25, 21.67], [-6.95, 5.97, 21.49], [-2.8, 4.26, 20.51], [-0.48, 5.98, 20.31], [-5.98, 4.18, 19.34], [-7.82, 5.97, 19.24], [-4.14, 5.94, 18.94], [-1.13, 4.26, 18.62], [-3.52, 0.84, 33.54], [-5.85, 0.84, 33.32], [-2.29, 2.55, 32.28], [-4.78, 2.55, 31.85], [-6.97, 2.55, 30.41], [-4.1, 0.84, 30.0], [-0.37, 0.84, 29.9], [-2.14, 2.55, 29.68], [-7.66, 0.84, 28.77], [-5.39, 2.55, 28.5], [-1.24, 0.84, 27.58], [-3.0, 2.56, 27.36], [-8.95, 2.54, 27.27], [-6.07, 0.85, 26.88], [-8.28, 0.84, 25.44], [-1.05, 0.83, 24.97], [-7.18, 2.54, 24.05], [-9.62, 2.53, 23.58], [-2.19, 2.53, 22.16], [-8.9, 0.83, 21.78], [-5.2, 0.84, 21.58], [-6.99, 2.54, 21.41], [-2.82, 0.82, 20.48], [-0.49, 2.5, 20.37], [-5.98, 0.89, 19.23], [-7.82, 2.54, 19.0], [-3.98, 2.56, 19.06], [-1.15, 0.82, 18.62]], "relaxed_positions_A": [[-4.83, 5.26, 6.78], [-2.41, 3.29, 6.78], [-1.21, 0.85, 6.98], [-3.63, 0.86, 6.98], [-2.42, 5.86, 7.78], [-4.84, 2.69, 7.78], [-2.41, 1.69, 9.18], [-4.83, 0.02, 9.18], [-3.63, 4.27, 9.09], [-1.21, 4.28, 9.09], [-4.83, 2.58, 10.29], [-2.42, 5.97, 10.29], [-4.84, 5.13, 11.5], [-2.42, 3.42, 11.5], [-1.21, 0.85, 11.5], [-3.63, 0.85, 11.5], [-2.41, 5.98, 12.72], [-4.82, 2.59, 12.64], [-2.39, 1.74, 13.95], [-4.81, 6.84, 13.89], [-3.62, 4.29, 13.91], [-1.21, 4.27, 13.93], [-4.86, 2.58, 14.99], [-2.38, 5.93, 15.15], [-4.83, 5.26, 16.43], [-2.43, 3.34, 16.51], [-1.2, 0.85, 16.34], [-3.62, 0.87, 16.15], [-2.5, 5.98, 17.58], [-4.9, 2.64, 17.24], [-9.67, 5.26, 6.78], [-7.25, 3.29, 6.78], [-6.05, 0.85, 6.98], [-8.46, 0.86, 6.98], [-7.25, 5.86, 7.78], [-0.0, 2.69, 7.78], [-7.25, 1.69, 9.18], [-9.67, 0.02, 9.18], [-8.46, 4.27, 9.09], [-6.04, 4.28, 9.09], [-9.67, 2.58, 10.29], [-7.25, 5.97, 10.29], [0.0, 5.13, 11.5], [-7.25, 3.42, 11.5], [-6.04, 0.85, 11.5], [-8.46, 0.85, 11.5], [-7.26, 5.97, 12.67], [-0.0, 2.56, 12.73], [-7.28, 1.71, 13.91], [-0.01, 6.81, 13.95], [-8.47, 4.27, 13.92], [-6.05, 4.28, 13.88], [-0.02, 2.62, 15.18], [-7.25, 5.95, 15.04], [-9.65, 5.27, 16.56], [-7.28, 3.32, 16.47], [-6.04, 0.85, 16.15], [-8.44, 0.85, 16.18], [-7.16, 5.91, 17.32], [-9.6, 2.57, 17.64], [-3.51, 4.25, 33.59], [-5.84, 4.25, 33.37], [-2.28, 5.95, 32.34], [-4.78, 5.96, 31.9], [-6.97, 5.95, 30.46], [-4.09, 4.25, 30.05], [-0.37, 4.25, 29.96], [-2.13, 5.96, 29.73], [-7.66, 4.24, 28.82], [-5.38, 5.96, 28.56], [-1.23, 4.25, 27.63], [-3.0, 5.97, 27.41], [-8.95, 5.94, 27.32], [-6.06, 4.25, 26.93], [-8.27, 4.24, 25.5], [-1.04, 4.23, 25.02], [-7.17, 5.94, 24.1], [-9.61, 5.93, 23.63], [-2.15, 5.95, 22.16], [-8.93, 4.22, 21.82], [-5.21, 4.22, 21.72], [-6.96, 5.94, 21.54], [-2.82, 4.21, 20.54], [-0.51, 5.97, 20.31], [-5.98, 4.15, 19.38], [-7.81, 5.96, 19.28], [-4.17, 5.92, 18.98], [-1.16, 4.23, 18.65], [-3.51, 0.83, 33.59], [-5.84, 0.83, 33.37], [-2.28, 2.54, 32.34], [-4.78, 2.54, 31.9], [-6.97, 2.53, 30.46], [-4.09, 0.83, 30.05], [-0.37, 0.83, 29.96], [-2.13, 2.54, 29.73], [-7.66, 0.82, 28.82], [-5.38, 2.54, 28.56], [-1.23, 0.83, 27.63], [-3.0, 2.55, 27.41], [-8.95, 2.52, 27.32], [-6.06, 0.83, 26.93], [-8.27, 0.82, 25.5], [-1.04, 0.82, 25.02], [-7.17, 2.52, 24.1], [-9.61, 2.51, 23.63], [-2.18, 2.51, 22.19], [-8.92, 0.81, 21.82], [-5.21, 0.81, 21.66], [-7.0, 2.52, 21.48], [-2.82, 0.83, 20.52], [-0.5, 2.49, 20.4], [-5.99, 0.9, 19.32], [-7.81, 2.52, 19.03], [-4.02, 2.54, 19.1], [-1.15, 0.81, 18.63]], "largest_force_eV_per_A": 0.021}, "run_times": ["structure search with the learned potential PET-MAD and D3 (116 atoms): 416 s on 16 vCPUs (AMD EPYC).", "r²SCAN+rVV10 relaxation of a slab in our DFT code, 8 runs (56 to 116 atoms): 52 to 406 s each on 16 vCPUs (AMD EPYC, Intel Xeon).", "r²SCAN+rVV10 single point of a slab in our DFT code, 8 runs (56 to 116 atoms): 50 to 504 s each on 16 vCPUs (AMD EPYC, Intel Xeon)."]}